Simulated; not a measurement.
{"formula": "Pd7Cu4Ga", "space_group": "P-3m1", "property": "relaxed structure and formation energy", "method": {"name": "r²SCAN", "program": "dft", "known_error": "On alloys and other crystals with few anions or none in our tests, it missed measured formation enthalpies by 0.05 eV per atom and volumes by 1.5% on average. Its competing phases and elements may have used any of our builds. Put on one zero, their energies agreed within 0.13 meV per atom in nine of ten, but about one magnetic run in fifty ended in another state."}, "notes": ["A learned potential took the relaxation's first steps, and DFT finished it. No distortion of lower symmetry was looked for, except any that an order of spins or orbitals brings, so the crystal may be unstable against one.", "The hull is built from a list of measured and predicted phases of these elements, in the same method. Most of those were relaxed by a learned potential and then loosely by DFT, which in a few left the potential's cell as it was.", "In our tests the cohesive energies of 22 transition metals missed by 0.4 eV per atom on average, and a compound carries its elements' errors in proportion.", "The states at the Fermi level are averaged over about 0.1 eV.", "A label such as Pd1 counts that element's sites, in the structure's order.", "The formation energy is relative to fcc Pd (ferromagnetic in r²SCAN, unlike the real metal; the moments lower that metal by about 10 meV per Pd atom), fcc Cu and α-Ga.", "Our list of phases has no other structure of this formula, so none was compared."], "values": {"formation_energy_eV_per_atom": -0.224, "energy_above_hull_meV_per_atom": 41, "cohesive_energy_eV_per_atom": 4.15, "band_gap_eV": 0.0, "states_at_fermi_level_per_eV_per_atom": 0.37, "unenhanced_sommerfeld_coefficient_mJ_per_K2_per_mol_of_atoms": 0.87, "density_g_per_cm3": 10.78, "volume_Å3_per_atom": 13.73, "magnetic_order": "none", "dimensions_of_bonding": 3, "is_polar": false, "nearest_neighbours_Å": {"Cu–Cu": 2.45, "Pd–Ga": 2.46, "Pd–Cu": 2.54}, "neighbours": {"Pd1": "6 Cu at 2.64 Å and 8 Pd (2 at 2.75 and 6 at 2.94 Å)", "Pd2": "1 Ga at 2.46 Å, 3 Cu at 2.54 Å and 7 Pd (3 at 2.72, 1 at 2.75 and 3 at 2.97 Å)", "Pd3": "7 Cu (1 at 2.54, 3 at 2.56 and 3 at 3.04 Å) and 7 Pd (3 at 2.72, 1 at 2.80 and 3 at 2.94 Å)", "Pd4": "3 Ga at 2.59 Å, 4 Cu (1 at 2.64 and 3 at 2.67 Å) and 7 Pd (1 at 2.80, 3 at 2.95 and 3 at 2.97 Å)", "Cu1": "1 Cu at 2.45 Å and 10 Pd (7 at 2.54 to 2.67 and 3 at 3.04 Å)", "Cu2": "1 Cu at 2.45 Å and 7 Pd (1 at 2.54, 3 at 2.56 and 3 at 2.64 Å)", "Ga": "8 Pd (2 at 2.46 and 6 at 2.59 Å) [cube]"}, "shortest_distances_of_other_pairs_Å": {"Cu–Ga": 3.07}, "lowest_mixture_of_other_formulas": [{"formula": "Pd6Cu5Ga", "space_group": "Cmmm", "share_of_atoms": 0.667, "formation_energy_eV_per_atom": -0.286, "structure_is_from": "OQMD"}, {"formula": "Pd6Cu2Ga", "space_group": "Fmmm", "share_of_atoms": 0.25, "formation_energy_eV_per_atom": -0.297, "structure_is_from": "Alexandria"}, {"formula": "Pd", "share_of_atoms": 0.083}], "energy_above_that_mixture_meV_per_atom": 41}, "structure": {"cell": {"a": 4.269, "c": 10.434}, "sites": [["Pd", "1a", 0, 0, 0], ["Pd", "2c", 0, 0, 0.264], ["Pd", "2d", "1/3", "2/3", 0.1543], ["Pd", "2d", "1/3", "2/3", 0.4225], ["Cu", "2d", "1/3", "2/3", 0.6758], ["Cu", "2d", "1/3", "2/3", 0.9106], ["Ga", "1b", 0, 0, 0.5]], "relaxed_in": "r²SCAN", "before_relaxation": {"source": "a calculated one from the Alexandria database", "space_group": "P-3m1", "cell": {"a": 4.319, "c": 10.595}, "sites": [["Pd", "1a", 0, 0, 0], ["Pd", "2c", 0, 0, 0.264], ["Pd", "2d", "1/3", "2/3", 0.1541], ["Pd", "2d", "1/3", "2/3", 0.422], ["Cu", "2d", "1/3", "2/3", 0.6758], ["Cu", "2d", "1/3", "2/3", 0.9104], ["Ga", "1b", 0, 0, 0.5]]}}, "notes_on_the_results": {"notes": ["No lower state came from starting with parallel spins."]}, "run_times": {"relaxation_and_ground_state": ["The learned potential PET-MAD, first guess at the structure, which DFT may not use (12 atoms): 9 s on 4 vCPUs (Intel Xeon).", "r²SCAN single point, 5 runs (12 atoms): from 9 s (81 k-points, spin-polarised) to 20 s (576 k-points) on 4 vCPUs (AMD EPYC), summing to 66 s.", "r²SCAN relaxation (12 atoms, 243 k-points, 6 steps): 6 s on 16 vCPUs (AMD EPYC).", "r²SCAN single point with band energies (12 atoms, 243 k-points, bands at 191 k-points): 12 s on 16 vCPUs (Intel Xeon).", "Together these used 9.8 vCPU-minutes."]}}